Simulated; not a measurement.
{"formula": "CuZrVS4", "space_group": "Imma", "property": "orbital make-up of the electronic states", "method": {"name": "r²SCAN, with Löwdin's projections of the states", "program": "our DFT code", "known_error": "In our tests on 61 crystals, our DFT code and VASP agreed within 0.05 eV on a centre and 1 point on a share nine times in ten, but another choice of orbitals often changes a share by 10 to 60% of itself, and typically moves a centre by 0.1 eV, or by 0.3 for an early metal's d and 0.7 for a metal's p."}, "notes": ["Our DFT code projects the states on free atoms' orbitals, made orthogonal by Löwdin's method, and our own script averages over energy, so counts and shares are approximate.", "A shell's centre is the mean energy of the middle 80% of its filled states, over all its element's atoms, and its marks are the means around their 10% and 90% points. Its count includes its share of the bonds, so a formally empty shell has one too.", "Energies are from the Fermi level, and states are counted down to −12 eV, or −17 for Zr 4d, V 3d and S 3p. A shell may have gaps between its marks, so its centre is a mean and needn't be a level. Weight in a distant band can pull a mark far out, and the centre too.", "Densities of states are of both spins, and are converged to about 5%, except beside narrow peaks and in dips. Those at the Fermi level are averaged over about 0.1 eV, so beside a steep edge they take in its tail.", "The rest of the states lies in shells that aren't named, such as most elements' outer s, or in no orbital, as between the atoms. Most metals' empty p shells aren't projected on, so their neighbours' counts and shares take in part of that weight.", "The remaining notes are on the crystal's structure and ground state.", "Without a U, r²SCAN can turn an insulating sulfide or selenide with moments into a metal, as r²SCAN did GaV₄S₈ in our tests, though most such metals had no gap in HSE06 either.", "r²SCAN can give a metal moments that are too large, or that the real one lacks, and can choose the wrong order."], "values": {"filled_shells": {"Cu 3d": {"electrons_per_atom": 9.6, "centre_eV": -2.13, "lower_mark_eV": -4.1, "upper_mark_eV": -1.0}, "Zr 4d": {"electrons_per_atom": 2.6, "centre_eV": null, "lower_mark_eV": null, "upper_mark_eV": -1.2}, "V 3d": {"electrons_per_atom": 3.7, "centre_eV": -1.81, "lower_mark_eV": -5.2, "upper_mark_eV": -0.1}, "S 3p": {"electrons_per_atom": 4.7, "centre_eV": -3.57, "lower_mark_eV": -5.3, "upper_mark_eV": -1.4}}, "states_at_the_fermi_level_per_eV_per_atom": 0.32, "mean_states_per_eV_per_atom_in_ranges_from_the_fermi_level": {"−1.5 to 0 eV": 0.71, "−0.3 to 0 eV": 0.59, "0 to 0.3 eV": 0.22, "0 to 1.5 eV": 0.24}, "shares_at_the_fermi_level_percent": {"V 3d": 62, "S 3p": 23, "Cu 3d": 7, "Zr 4d": 5, "the rest": 3}, "states_at_the_fermi_level_per_eV_per_atom_of_its_element": {"Cu 3d": 0.16, "Zr 4d": 0.1, "V 3d": 1.39, "S 3p": 0.13}}, "structure": {"cell": {"a": 7.256, "b": 7.287, "c": 9.975}, "sites": [["Cu", "4e", 0, 0.25, 0.633], ["Zr", "4a", 0, 0, 0], ["V", "4c", 0.25, 0.25, 0.25], ["S", "8h", 0, 0.0215, 0.2549], ["S", "8i", 0.2476, 0.25, 0.0042]], "relaxed_in": "r²SCAN", "starting_structure": "a calculated one from the Alexandria database"}, "ground_state": {"method": "r²SCAN", "program": "our DFT code", "energy_above_hull_meV_per_atom": 8, "magnetic_order": "ferromagnetic"}, "notes_on_the_results": {"notes": ["Part of Zr 4d lies far down, among the s bands, which pull its lower mark down to −10.9 eV, and can pull its centre too, which comes out at −4.08 eV, so neither is given as a value.", "Within 1.5 eV of the Fermi level the density of states, per eV and atom and averaged over about 0.1 eV, is highest (1.21) at the lower end of that range. Within 1.5 eV of the Fermi level it is lowest (0.13) at +0.70 eV."]}, "run_times": {"this_property": ["Our DFT code, r²SCAN single point with density of states (14 atoms, 7×7×7 k-mesh, 13×13×13 k-mesh for the density of states, spin-polarised): 1.9 min on 16 vCPUs (AMD EPYC)."]}}